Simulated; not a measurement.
{"formula": "Rb2MoBr2F4", "space_group": "I4/mmm", "property": "relaxed structure and formation energy", "method": {"name": "r²SCAN+U+rVV10 (U = 2.7 eV on Mo)", "program": "dft", "known_error": "On oxides and halides with a U in our tests, it missed measured formation enthalpies by 0.03 eV per atom and volumes by 2% on average; but in 131 F-rich crystals, r²SCAN+rVV10, mostly without a U, made every volume smaller than the measured one, by 6% on average. Its competing phases and elements may have used any of our builds. Put on one zero, their energies agreed within 0.13 meV per atom in nine of ten, but about one magnetic run in fifty ended in another state."}, "notes": ["A learned potential took the relaxation's first steps, and DFT finished it. No distortion of lower symmetry was looked for, except any that an order of spins or orbitals brings, so the crystal may be unstable against one.", "The hull is built from a list of measured and predicted phases of these elements, in the same method. Most of those were relaxed by a learned potential and then loosely by DFT, which in a few left the potential's cell as it was.", "The energies of the metals with a U, and of O₂, F₂ and Cl₂, each have a shift that is fitted to measured formation enthalpies.", "In our tests on fluorides of Cr and Co, the method favoured the metal's higher valence by about 0.2 eV per metal atom, which bears on the energy above the hull.", "The formation energy is relative to bcc Rb, Mo's fitted energy, solid Br₂ and F₂'s fitted energy.", "Our list of phases has no other structure of this formula, so none was compared.", "r²SCAN+U+rVV10 can choose the wrong magnetic order, or give one to a crystal that really has none."], "caution": "Some of these results are doubtful; see the notes after them.", "structure": {"cell": {"a": 7.057, "c": 9.147}, "sites": [["Rb", "4d", 0, 0.5, 0.25], ["Mo", "2a", 0, 0, 0], ["Br", "4e", 0, 0, 0.2854], ["F", "8i", 0.2744, 0, 0]], "relaxed_in": "r²SCAN+U+rVV10 (U = 2.7 eV on Mo)", "before_relaxation": {"source": "a calculated one, made by putting other elements into a structure from the Materials Project or the Crystallography Open Database and relaxing it with the learned potential PET-OMat", "space_group": "I4/mmm", "cell": {"a": 7.298, "c": 9.401}, "sites": [["Rb", "4d", 0, 0.5, 0.25], ["Mo", "2a", 0, 0, 0], ["Br", "4e", 0, 0, 0.2798], ["F", "8i", 0.2699, 0, 0]]}}, "values": {"formation_energy_eV_per_atom": -2.462, "energy_above_hull_meV_per_atom": 0, "band_gap_eV": 2.24, "gap_is_direct": false, "least_direct_gap_eV": 2.31, "density_g_per_cm3": 3.66, "volume_Å3_per_atom": 25.31, "magnetic_order": "ferromagnetic", "kind_of_order_is_decided_in_this_method": false, "net_moment_μB_per_formula_unit": 2.0, "dimensions_of_bonding": 3, "is_polar": false, "nearest_neighbours_Å": {"Mo–F": 1.94, "Mo–Br": 2.61, "Rb–F": 2.79}, "neighbours": {"Rb": "4 F at 2.79 Å and 4 Br at 3.54 Å", "Mo": "4 F at 1.94 Å and 2 Br at 2.61 Å [MoF₄Br₂ octahedron]", "Br": "1 Mo at 2.61 Å and 4 Rb at 3.54 Å", "F": "1 Mo at 1.94 Å and 2 Rb at 2.79 Å"}, "lowest_mixture_of_other_formulas": [{"formula": "Rb2MoF6", "space_group": "P-3m1", "share_of_atoms": 0.667, "formation_energy_eV_per_atom": -3.01, "structure_is_from": "our own calculations"}, {"formula": "Rb3Mo2Br9", "space_group": "P6_3/mmc", "share_of_atoms": 0.259, "formation_energy_eV_per_atom": -1.406, "structure_is_from": "the Materials Project"}, {"formula": "RbBr3", "space_group": "Pnma", "share_of_atoms": 0.074, "formation_energy_eV_per_atom": -1.063, "structure_is_by_analogy": true}], "energy_above_that_mixture_meV_per_atom": -12}, "notes_on_the_results": {"notes": ["Another state ties with parallel spins, which are shown by convention.", "The lowest orders that were compared lie within 1 meV per magnetic atom of each other, so in this method the crystal would order only below about 10 K, if at all, unless other pairs of spins couple more strongly.", "The magnetic order is undecided, since the lowest states are too close to rank with confidence.", "The gap depends on the order: in r²SCAN+U+rVV10 and on the same k-points, another state, with opposed spins and no net moment, has a gap that is 0.07 eV wider.", "Occupations of the d shells' natural orbitals, out of 1 for each spin, with U = 2.7 eV on Mo: Mo, majority 0.98 × 2, 0.37, 0.31, 0.23 and minority 0.33, 0.28, 0.19, 0.14 × 2.", "The electrons with a U may settle in several states, and this is the lowest that a search found in this cell.", "The band gap is indirect, from the zone-boundary point k = (0, 0, 1) to the zone-boundary point k = (0.5, 0.5, 0). Both edges of the gap belong to the majority spin. The least direct gap within one spin lies at a point near k = (0.75, 0, 0). Here k is in the reciprocal axes of the conventional cell.", "The gap in r²SCAN+U+rVV10 may be too narrow, but a U on Mo or W can also open a gap in a crystal that is really a metal."]}, "run_times": {"relaxation_and_ground_state": ["The learned potential PET-MAD, first guess at the structure, which DFT may not use (9 atoms): 9 s on 4 vCPUs (AMD EPYC).", "r²SCAN+U+rVV10 single point, 10 runs (spin-polarised): from 7 s (9 atoms, 3×3×3 k-mesh, light settings) to 25 s (18 atoms, 32 k-points, light settings) on 4 vCPUs (Intel Xeon), summing to 2.4 min.", "r²SCAN+U+rVV10 single point, 2 runs (18 atoms, spin-polarised): 8 s (32 k-points, light settings) and 21 s (108 k-points) on 16 vCPUs (Intel Xeon).", "r²SCAN+U+rVV10 search for the lowest filling of the orbitals, 2 runs (9 atoms, 16 k-points, spin-polarised, light settings): 17 to 61 s each on 4 vCPUs (Intel Xeon).", "r²SCAN+U+rVV10 relaxation (9 atoms, 75 k-points, spin-polarised, 6 steps): 10 s on 16 vCPUs (Intel Xeon).", "r²SCAN+U+rVV10 single point (9 atoms, 75 k-points, light settings): 23 s on 4 vCPUs (Intel Xeon).", "r²SCAN+U+rVV10 single point with band energies, 2 runs (9 atoms, 6×6×6 k-mesh, spin-polarised): 5 s (bands at 22 k-points) and 15 s (bands at 34 k-points) on 16 vCPUs.", "Together these used 33 vCPU-minutes."]}}